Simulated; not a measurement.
{"formula": "Ag2O", "space_group": "Pn-3m", "property": "point defect", "of": {"defect": "N on O's site"}, "method": {"name": "r²SCAN supercell at one k-point, searched from several starting structures in PBEsol, corrected for its size, and set against HSE06's band edges", "program": "VASP 6.6.1, with our DFT code for the band edges and the permittivity, and pydefect 0.10.1 for the correction", "known_error": "Twenty-four acceptors' levels were 0.26 eV from measured ones on average, and mostly too deep; formation energies were 0.5 eV off for Schottky and Frenkel pairs, nearly all in halides, and a like calculation of neutral oxygen vacancies was 0.8 eV off."}, "notes": ["Only the nearest neighbours are listed, so longer bonds may be left out.", "The remaining notes are on the crystal's structure and ground state.", "r²SCAN puts Cu's and Ag's filled d levels too high, so such a compound's gap is typically 0.8 to 1.5 eV too narrow, and can close."], "caution": "Some of these results are doubtful; see the notes after them.", "values": {"stable_charges": null, "transition_levels": null, "formation_energy_with_fermi_level_at_valence_band_top_eV": null, "formation_energy_with_fermi_level_in_mid_gap_eV": null}, "structure": {"origin_choice": 2, "cell": {"a": 4.757}, "sites": [["Ag", "4b", 0, 0, 0], ["O", "2a", 0.25, 0.25, 0.25]], "relaxed_in": "r²SCAN", "starting_structure": "a measured one from the Crystallography Open Database"}, "ground_state": {"method": "r²SCAN", "program": "our DFT code", "energy_above_hull_meV_per_atom": 0, "magnetic_order": "none"}, "notes_on_the_results": {"notes": ["Charges from +1 to −1 were calculated, in a supercell of 48 atoms whose images lie 9.5 Å apart. There, at one mean-value k-point, away from Γ, VASP relaxed nine defect structures with PBEsol, and then, with r²SCAN, the best at each charge that the defect held. A relaxation stops, often at its first step in the second functional, once it is predicted to gain under 4 meV more in the first or 8 meV in the second, and that gain is counted. One that runs out of steps may have up to 50 meV left. The size correction (after Kumagai and Oba) uses a static permittivity of 6.9, from our DFT code's perturbation theory with r²SCAN. That functional gives this crystal a direct gap of only 0.24 eV, so the permittivity is a rough one, from a coarse k-mesh that avoids the points of high symmetry.", "The band edges are HSE06's, by our DFT code, 1.1 eV apart. Aligned by the mean electrostatic potential, HSE06's valence-band top lies 0.60 eV below r²SCAN's, and its conduction-band bottom 0.30 eV above r²SCAN's, whose gap is 0.24 eV with the supercell's settings. Unless it is said below, a deep level stays put while those edges move, so its depth changes by that edge's shift.", "The defect's levels aren't settled, since at a charge of +1 the whole cell rearranged. Started from the same rearrangement, the perfect supercell gains nothing that matters in PBEsol, so the rearrangement is the defect's own, and reaches too far for this cell.", "The study goes on without counting those runs of the defect, so none of the numbers below is settled. As the Fermi level rises through the gap, the defect's charge goes from 0 to −1. (0/−1) lies 0.98 eV above the valence-band top and 0.16 eV below the conduction-band bottom. But one of the defect's orbitals is on the border between those that move with their band edge and those that don't, which leaves its acceptor level (between 0.38 and 0.98 eV above the valence-band top) and its formation energy unsettled.", "At a charge of −1, it has 4 Ag at 2.01 Å, where O had 4 Ag at 2.06 Å. At a charge of 0, with one unpaired electron and 32% of the atoms' spin on one N and one Ag, it has 4 Ag at 2.01 Å, where O had 4 Ag at 2.06 Å.", "Formation energy, not settled: 3.83 eV with the Fermi level in mid-gap (3.83 eV at the valence-band top and 3.67 eV at the conduction-band bottom), with chemical potentials, counted from the elements at 0 K, of −1.03 eV for N and −0.30 eV for O, in equilibrium with N₂ gas at 1000 K and 1 bar and solid Ag₃O from the Materials Project. By these energies the crystal can't form from O₂ at 1000 K and 1 bar (−1.10 eV for O), so the growth that needs the least of that gas is taken, whether or not it is the best.", "At a charge of −1 the defect can capture a hole from the valence-band top, which frees 0.98 eV. Its luminescence isn't settled, since its level (0/−1) turns on whether one of its orbitals moves with a band edge, which is in doubt, so these numbers are only for information. The atoms then move, by 1.6 amu^½ Å in mass-weighted distance, and give 0.06 eV to phonons, so the emission peaks at 0.91 eV. Of that relaxation, 0.02 eV is the correction for the cell's size, mostly for the ions' polarisation beyond it. The motion and its forces are only those within the cell. They relax too little within the cell for the phonons' energy to be told from noise, but by a classical estimate the band is 0.14 eV wide at half its height at 300 K. As it came, that energy is 24 meV, for a Huang–Rhys factor of 2.7, which is only for information. The two states' parabolas cross 3.2 eV up, which is the classical barrier to capture without light. Any error in HSE06's gap passes into these energies.", "At a charge of +1 at least one starting structure didn't settle, or rearranged the whole cell, and is left out.", "These further numbers aren't settled. Another state at a charge of +1 isn't counted, since the whole cell rearranged. If it is counted, then by r²SCAN's own states, at +1, 0 and −1, the uncounted state at a charge of +1 misses being stable by 0.28 eV."]}, "run_times": {"this_property": ["Our DFT code, r²SCAN single point (6 atoms, 5×5×5 k-mesh): 7 s on 4 vCPUs (Intel Xeon).", "Our DFT code, HSE06 single point (6 atoms, 128 k-points): 10 s on 16 vCPUs (AMD EPYC).", "Our DFT code, r²SCAN single point with band energies (6 atoms, 256 k-points, bands at 4 k-points): 9 s on 4 vCPUs (Intel Xeon).", "Our DFT code, r²SCAN DFPT permittivity and Born charges with their ground state (6 atoms, 5×5×5 k-mesh): 2.3 min on 4 vCPUs (Intel Xeon).", "Our DFT code, r²SCAN DFPT Γ-point phonons with their ground state (6 atoms, 5×5×5 k-mesh): 10 min on 4 vCPUs (Intel Xeon).", "pydefect, finite-size charge corrections, 11 runs: 2 to 3 s each on 4 vCPUs (Intel Xeon), summing to 23 s.", "Its runs, timed or not, include those on the perfect crystal, and any on an element, but not those behind its hull of competing phases."]}}